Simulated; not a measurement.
{"molecule": "VO(NH2)", "what": "The cross section and rate for the ionisation of amidooxovanadium by electrons, with its polarisability, in the gas", "formula": "H2NOV", "ligands": {"NH2": "amido"}, "about": "Each species is calculated as one molecule in vacuum, in its lowest form found. Molecules are chosen to fill series, and some have never been made.", "series": ["The ions of MO(NH2), in the gas", "The ions of V(O)X, in the gas", "The ions of VO(NH2)ₙ, in the gas"], "method": {"structure": "The lowest form found of the neutral, a triplet, from starts that the learned potential OrbMol-v2 proposed. It was relaxed in ωB97X-D3(BJ), in PySCF.", "cross_section": "The binary-encounter-Bethe (BEB) model of Kim and Rudd (Phys. Rev. A 50, 3954), a formula with no fitted constant, on the binding and kinetic energies of Hartree–Fock orbitals from PySCF 2.15.1. Those are in def2-TZVP. The level with the largest share (50%) of the orbital that ωB97X-D3(BJ)'s ion lacks is moved to ωB97M-V's vertical ionisation energy, as is any that lies above that, and the others keep Hartree–Fock's energies, which are often too deep. The rates depend strongly on those levels, so they're rougher than the peak. It's the total over all the ions that a collision gives, but leaves out excitation followed by autoionisation. Orbitals of like energies are listed together. Atoms beyond Ne have that basis uncontracted, and SBKJC core potentials, after Huo and Kim (Chem. Phys. Lett. 319, 576). Ionisation from those cores is left out.", "on_G₀W₀'s_levels": "The same sum, on ωB97X-D3(BJ)'s orbitals in that basis, with their binding energies from PySCF's G₀W₀ (density-fitted, by analytic continuation), and with no level moved. Each estimates a band of the photoelectron spectrum, without spin–orbit coupling, though beyond about 20 eV a real band often breaks up into satellites. Levels that DFT puts deeper than 40 eV only keep DFT's energies, and are marked so. A level's make-up is Löwdin's, in the free atoms' orbitals. Each spin has levels of its own, which only roughly stand for the ion's multiplets.", "dipole_and_polarisability": "ωB97M-V without its VV10 term, in PySCF, with all electrons in x2c-TZVPPall and diffuse functions. The polarisability is the electronic part alone, from the dipole in small static fields."}, "checks_against_measurements": ["On 1 measured peak cross section of a transition metal's compound, BEB on Hartree–Fock's levels is off by 0.30 Å² (2.0%), but that is too few to judge. BEB on G₀W₀'s levels is off by 9.7%.", "The rates, and the cross sections away from the peak, aren't checked.", "On 23 measured first photoelectron bands of transition metals' compounds (mostly closed shells), G₀W₀ is off by a mean of 0.25 eV (2.6%) and at most 0.7 eV, which passes the limit of 5% that was set beforehand. Their deeper levels aren't checked.", "On 16 measured polarisabilities (of hydrides, halides, three metallocenes and OsO4), ωB97M-V is off by a mean of 0.31 Å³ (3.6%), which passes the limit of 6% that was set beforehand, as do its trends. It had no case like this one, so this counts as unchecked."], "doubts": ["Some of these results are doubtful; see the notes after them."], "vertical_ionisation_energy_eV": {"ωB97M-V": 8.06, "PBE0-D3(BJ)": 7.97, "r²SCAN-D4": 7.69, "B2GP-PLYP-D3(BJ)": 8.36, "CCSD(T)": 7.84}, "Hartree–Fock_orbitals_[binding_eV,kinetic_eV,electrons]": [[9.8, 45.8, 1, "moved to the ionisation energy"], [10.4, 39.1, 1], [11.4, 60.4, 1], [11.6, 63.6, 1], [11.7, 80.7, 1], [12.5, 112.2, 1], [12.6, 58.3, 1], [12.9, 59.3, 1], [13.0, 110.7, 1], [13.5, 67.6, 1], [14.6, 52.7, 2], [16.7, 35.2, 2], [29.3, 50.8, 2], [30.8, 81.2, 1], [32.6, 85.7, 1], [51.5, 74.0, 2], [55.1, 72.1, 1], [57.1, 72.3, 1], [59.2, 74.8, 2], [85.7, 40.7, 1], [90.3, 40.7, 1], [421.9, 601.9, 2], [557.7, 794.6, 2]], "BEB_cross_section_Å²": {"10 eV": 0.172, "12 eV": 0.463, "15 eV": 1.32, "20 eV": 2.96, "30 eV": 5.17, "50 eV": 7.1, "70 eV": 7.68, "100 eV": 7.71, "200 eV": 6.5, "500 eV": 4.03, "1000 eV": 2.51}, "its_peak": {"eV": 85, "Å²": 7.77}, "BEB_rate_coefficient_for_Maxwellian_electrons_m³_per_s": {"kT = 2 eV": {"value": 2.8e-16, "with_the_methods'_highest_and_lowest_ionisation_energies": [2.5e-16, 3.3e-16]}, "kT = 3 eV": {"value": 1.9e-15, "with_the_methods'_highest_and_lowest_ionisation_energies": [1.8e-15, 2.1e-15]}, "kT = 5 eV": {"value": 1.1e-14, "with_the_methods'_highest_and_lowest_ionisation_energies": [1.1e-14, 1.2e-14]}, "kT = 10 eV": {"value": 5.4e-14, "with_the_methods'_highest_and_lowest_ionisation_energies": [5.3e-14, 5.5e-14]}}, "on_G₀W₀'s_levels": {"G₀W₀_levels_[binding_eV,kinetic_eV,electrons,make-up]": [[8.0, 97.2, 1, "63% V 3d, 26% N 2p"], [8.2, 116.4, 1, "92% V 3d"], [9.4, 41.1, 1, "89% N 2p"], [9.5, 62.7, 1, "62% N 2p, 35% V 3d"], [11.1, 63.5, 2, "65% O 2p"], [11.6, 63.9, 2, "74% O 2p, 24% V 3d"], [11.6, 74.9, 2, "73% O 2p, 22% V 3d"], [13.2, 53.0, 2, "55% N 2p"], [15.8, 35.9, 2, "64% N 2p, 32% H 1s"], [25.5, 51.8, 2, "61% N 2s, 30% H 1s"], [26.9, 85.2, 2, "82% O 2s"], [45.8, 73.3, 2, "100% V 3p", "DFT's"], [48.9, 73.0, 4, "98% V 3p", "DFT's"], [74.2, 40.3, 1, "97% V 3s", "DFT's"], [76.4, 40.5, 1, "98% V 3s", "DFT's"], [390.8, 601.4, 2, "100% N 1s", "DFT's"], [521.8, 793.9, 2, "100% O 1s", "DFT's"]], "BEB_cross_section_Å²": {"8 eV": 0.00104, "10 eV": 0.236, "12 eV": 0.747, "15 eV": 1.93, "20 eV": 3.8, "30 eV": 6.24, "50 eV": 8.34, "70 eV": 8.98, "100 eV": 8.98, "200 eV": 7.54, "500 eV": 4.66, "1000 eV": 2.89}, "its_peak": {"eV": 84, "Å²": 9.06}, "BEB_rate_coefficient_for_Maxwellian_electrons_m³_per_s": {"kT = 2 eV": 4e-16, "kT = 3 eV": 2.7e-15, "kT = 5 eV": 1.5e-14, "kT = 10 eV": 6.7e-14}, "agreement": "Its first level, at 7.98 eV, is 1% below ωB97M-V's vertical ionisation energy. Its peak is 17% above that on Hartree–Fock's levels, and its rate at kT = 3 eV is 39% above theirs."}, "in_ωB97M-V": {"dipole_moment_D": 3.83, "mean_polarisability_Å³": 7.51}, "atoms_in_ωB97X-D3(BJ)_Å": "V 0.000 0.000 0.000; O 0.833 -1.174 -0.664; N -0.501 0.605 1.766; H -1.063 1.413 2.004; H -0.238 0.158 2.633", "notes_on_the_results": {"doubts": ["In ωB97M-V, VO(NH2)⁺ at the neutral's structure is a mixture of spins (⟨S²⟩ is 0.92, against 0.75 for a pure doublet), and no energy is corrected for that."]}, "run_times": ["ωB97X-D3(BJ) relaxations of a neutral species, with its vibrations, and its single points in four functionals and with spin–orbit coupling, and its ions at that structure, its Hartree–Fock orbitals and its dipole in small fields, in PySCF (5 atoms): 655 s on 4 vCPUs (Intel Xeon).", "ωB97X-D3(BJ) single points of a neutral and its cation, with the neutral's Hartree–Fock orbitals and G0W0 levels, in PySCF (5 atoms): 58 s on 4 vCPUs (AMD EPYC)."]}